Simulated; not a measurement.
{"material": "amorphous Sb₄₇Ge₂₃Te₃₀", "nominal_atomic_percent": {"Ge": 23.0, "Sb": 47.0, "Te": 30.0}, "how_its_cells_were_made": "A learned potential (a NEP) cooled 6 melts of about 100 atoms (starting temperature 1200 K) at 0.7 K/ps, under 0.3 GPa, and another, PET-MAD, annealed them. VASP, in r²SCAN+rVV10 without spin, then relaxed each glass's atoms and volume at 0 K. The melts were cooled under a load, which was chosen to bring six trial glasses near their measured densities. So fast a quench leaves more disorder than a real glass has, and the composition may really crystallise or unmix.", "cell": "Number 2 of 6. One cell's values scatter about the glass's.", "atoms_in_the_cell": {"Ge": 23, "Sb": 48, "Te": 30}, "structure": {"method": "A learned potential's quench, last relaxed in r²SCAN+rVV10 by our DFT code.", "cubic_cell_side_angstrom": 14.853, "positions_angstrom": {"Ge": [[3.55, 6.11, 8.73], [0.91, 12.53, 5.02], [11.76, 14.06, 2.61], [2.23, 0.97, 8.6], [12.24, 11.74, 12.97], [0.23, 7.76, 4.67], [12.53, 10.75, 0.38], [5.76, 14.39, 4.19], [0.51, 8.76, 6.97], [1.64, 5.7, 4.51], [14.35, 11.16, 3.64], [14.37, 6.91, 8.26], [3.55, 0.71, 0.83], [13.44, 12.46, 1.86], [10.1, 5.98, 10.49], [14.57, 12.9, 7.1], [0.82, 9.3, 2.82], [13.05, 0.61, 4.29], [3.04, 11.24, 5.16], [5.74, 8.65, 14.26], [4.94, 13.42, 0.67], [1.31, 5.25, 8.16], [9.02, 1.38, 4.18]], "Sb": [[7.53, 1.82, 2.02], [13.97, 6.16, 10.93], [8.51, 10.59, 14.44], [14.71, 14.26, 10.8], [6.89, 4.25, 11.68], [10.06, 3.81, 4.84], [2.21, 14.58, 12.48], [8.79, 13.87, 11.84], [5.99, 4.68, 4.04], [12.13, 10.48, 4.97], [5.0, 3.87, 8.73], [0.88, 1.27, 1.24], [6.85, 13.49, 9.68], [3.7, 2.27, 6.7], [0.08, 13.66, 0.06], [10.37, 14.23, 0.31], [3.64, 6.56, 11.46], [14.63, 1.94, 9.2], [8.08, 6.84, 8.99], [4.06, 6.86, 4.33], [1.62, 10.05, 13.59], [9.71, 13.59, 4.24], [12.46, 7.67, 4.34], [10.39, 2.26, 11.23], [6.94, 10.33, 5.56], [7.58, 6.85, 2.87], [8.89, 14.49, 7.84], [4.16, 2.96, 14.32], [7.92, 2.43, 9.66], [9.81, 2.16, 0.28], [12.21, 6.17, 6.79], [12.53, 2.3, 1.35], [10.39, 10.05, 1.71], [10.4, 8.19, 7.87], [7.46, 13.63, 2.24], [1.21, 3.59, 6.12], [9.18, 11.74, 6.83], [9.83, 11.17, 11.94], [7.61, 4.4, 7.51], [3.55, 9.69, 2.78], [1.68, 13.17, 8.86], [12.61, 14.37, 13.38], [4.5, 4.97, 1.55], [12.89, 3.27, 4.8], [12.98, 3.01, 13.37], [2.78, 10.09, 7.62], [1.2, 4.03, 10.52], [13.12, 4.97, 2.23]], "Te": [[14.32, 8.76, 0.52], [12.45, 14.35, 6.68], [11.82, 4.11, 9.55], [12.96, 5.71, 13.96], [6.57, 6.05, 14.8], [1.09, 4.97, 2.04], [4.17, 1.41, 3.3], [4.64, 7.88, 7.06], [8.92, 8.18, 5.13], [5.65, 8.48, 11.54], [3.83, 1.21, 10.68], [11.46, 8.17, 10.7], [5.66, 12.49, 13.12], [7.03, 1.08, 5.92], [6.62, 10.58, 2.77], [0.92, 2.55, 13.51], [3.2, 7.95, 0.06], [13.39, 10.52, 7.54], [6.56, 1.95, 13.23], [14.16, 11.0, 11.41], [3.36, 11.95, 11.64], [9.46, 4.9, 12.79], [10.98, 14.43, 10.05], [1.33, 8.25, 11.2], [9.67, 4.99, 2.31], [4.87, 12.86, 6.14], [0.84, 0.16, 4.2], [2.78, 12.0, 1.28], [7.46, 10.81, 9.03], [9.72, 8.04, 14.7]]}}, "density": {"method": "The volume that VASP's r²SCAN+rVV10 gave after the learned potential's quench.", "known_error": "It was about 4% under the measured density in 32 chalcogenide glasses and films.", "g_per_cm3": 5.75}, "thermal_conductivity": {"method": "Calculated by the harmonic theory of Allen and Feldman, in r²SCAN+rVV10 without spin, by our plane-wave PAW DFT code. That relaxed the cell's atoms again at its volume, to 0.003 eV/Å, and found its force constants by perturbation theory, at 300 eV and Γ. They were interpolated to 4×4×4 wavevectors. The long-ranged forces of the Born charges are left out in this cell, where the filled and empty levels at that k-point, which may be a defect's, lie within 0.5 eV, and the levels there are smeared by 0.05 eV. A mode's diffusivity sums its couplings to the others by the heat flux, and we gave that sum's delta function a Gaussian's standard deviation of 0.3 meV, which is four spacings of the lower half of the modes. The modes have Bose–Einstein statistics, and the structure is frozen at every temperature. Anharmonicity, the long free paths of sound waves, any electrons' heat and a film's interfaces are left out.", "known_error": "It usually reads low, and it failed its check on changes. For about 35 chalcogenide glasses and films at room temperature, it gave a median of about 0.75 of the measured value, and 0.6 to 1.15 for eight in ten. Most bulk selenides read about 0.7, as did Ge₂Sb₂Te₅, the best-measured film, while one laboratory's films and two Te-rich glasses mostly read high. It followed the changes among bulk Ge–Ga–Se glasses, but among like tellurides it did worse than assuming none. Other temperatures are unchecked, and many such glasses soften or crystallise below 600 K.", "at_300_k_w_per_m_k": 0.152, "along_x_y_and_z_at_300_k_w_per_m_k": [0.16, 0.143, 0.153], "by_temperature_w_per_m_k": {"100 K": 0.143, "150 K": 0.148, "200 K": 0.15, "250 K": 0.151, "300 K": 0.152, "400 K": 0.153, "500 K": 0.153, "600 K": 0.153}}, "run_times": ["r²SCAN+rVV10 relaxation, perturbation theory and Allen–Feldman sums in our DFT code (101 atoms): 2,237 s on 16 vCPUs (AMD EPYC)."]}